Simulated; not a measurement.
{"material": "Pnma GeSe(100) on R3m ZrCl₂(0001)", "family": "junctions of semiconductors and insulators", "design": {"substrate": "ZrCl2", "film": "GeSe", "fit": 1}, "method": "One abrupt interface between two stoichiometric slabs in vacuum, at 0 K, with the film strained to the substrate. Indices are on the axes of each space group's standard setting. Each crystal was relaxed beforehand in r²SCAN+rVV10 in VASP. The learned potential PET-MAD ranked its faces and endings, and with D3 chose the arrangement, and but for magnetic metals and some other magnets set the film's thinning and inner displacements and each slab's far face, which DFT holds as they are. r²SCAN+rVV10 in our DFT code (PAW, 480 eV, dipole correction) relaxed up to 6 Å on each side of the interface, and the same atoms of each slab alone, for up to three pairs of endings. The values are those of the pair with the highest work of separation less the cost of its two cuts, which is the potential's less what the bare slabs gain in DFT. Band edges are those of the unstrained bulk crystals in HSE06, plus any spin–orbit shift from r²SCAN in VASP, lined up by the atoms' potentials in each slab's middle, and followed to the interface along any field there.", "check_against_measurements": {"summary": "The valence offsets were compared with published measurements on 103 pairs, whatever face was measured, and the conduction offsets on 40, many of them derived from measured gaps. They were 0.91 and 0.93 eV off (root mean square). Half of the valence offsets were within 0.38 eV, but 19 missed by over 1 eV, and the worst by 3.9 eV. Sorted afterwards, those with a face that is said to be made neutral by a partly filled plane, or with a warning of a field, did no better than predicting no change, and those with a gap of over 6 eV were about 1.2 eV off. The work and the dipole are unchecked. About a fifth of the library was added after this comparison: most of its magnets, ordered alloys and semimetals, every crystal of over 24 atoms, and those with Pr, Nd or a noble gas.", "properties": {"valence offset": {"bar": "missed, with a mean error in a change of 0.92 eV, against a bar of 0.35 and 1.76 for predicting no change", "least_change_taken_as_resolved": "0.95 eV"}, "conduction offset": {"bar": "missed, with a mean error in a change of 0.70 eV, against a bar of 0.35 and 1.42 for predicting no change", "least_change_taken_as_resolved": "0.95 eV"}}}, "known_limit": "Our DFT code often warns that a k-mesh, which is shifted off Γ, lacks the crystal's symmetry. For 107 bulk crystals with that warning, the HSE06 gaps were within 0.1 eV of VASP's. Its effect on the slabs is untested.", "warnings": ["Nothing tests how far the two crystals would react in time, or whether this interface could be grown. Other faces, endings or oxygen contents can give very different values."], "caution": "Some of these results are doubtful; see the notes after them.", "substrate": {"formula": "ZrCl2", "space_group": "R3m", "lattice_lengths_A": [3.389, 3.389, 19.423], "face": "(0001)", "cells_in_the_ending": 1, "outer_planes_before_relaxing": "Cl, Zr at 1.7 Å", "on_the_relaxed_bare_face": "each element's outermost atom lies at a depth of 0.0 Å for Cl and 1.7 Å for Zr", "hse06_gap_eV": 1.37, "r2scan_rvv10_gap_without_spin_orbit_coupling_eV": 1.02, "spin_orbit_coupling_included": true, "bare_ionisation_energy_eV": 4.35, "bare_electron_affinity_eV": 2.99}, "film": {"formula": "GeSe", "space_group": "Pnma", "lattice_lengths_A": [10.904, 3.785, 4.571], "face": "(100)", "cells_in_the_ending": 1, "outer_planes_before_relaxing": "GeSe, GeSe at 2.6 Å", "on_the_relaxed_bare_face": "each element's outermost atom lies at a depth of 0.0 Å for Ge and 0.2 Å for Se", "note": "The lattice lengths are the unstrained crystal's, and the bare levels the strained film's.", "hse06_gap_eV": 1.33, "r2scan_rvv10_gap_without_spin_orbit_coupling_eV": 1.04, "spin_orbit_coupling_included": true, "bare_ionisation_energy_eV": 4.95, "bare_electron_affinity_eV": 3.62}, "fit": "4 cells of GeSe(100) on 7 of ZrCl₂(0001), with [021] along [41-50], in 69.6 Å² and 164 atoms; the film is strained by +2.6% and −1.9% in the plane and +0.2% along its normal", "values": {"valence_offset_eV": -0.42, "conduction_offset_eV": -0.46, "work_of_separation_J_per_m2": 0.3, "shortest_distance_across_A": 3.47, "interface_dipole_eV": 0.18, "alignment": "staggered (type II), with the lower conduction edge in GeSe and the higher valence edge in ZrCl₂"}, "standard_errors": {}, "definitions": {"valence_offset_eV": "The film's valence edge less the substrate's.", "conduction_offset_eV": "The film's conduction edge less the substrate's.", "work_of_separation_J_per_m2": "The energy to part the interface into two relaxed slabs, with the film still strained.", "shortest_distance_across_A": "The shortest distance between an atom of the substrate and one of the film.", "interface_dipole_eV": "How far joining raises the film's levels against the substrate's, from where a common vacuum level puts them."}, "search": ["the learned potential PET-MAD, with D3's dispersion, relaxed 32 placings, and has a work of separation of 0.27 J/m² for this one", "ZrCl₂ ends, before relaxing and in one cell of its face, in Cl, Zr at 1.7 Å", "GeSe ends, before relaxing and in one cell of its face, in GeSe, GeSe at 2.6 Å"], "other_endings": [], "bonding": "shortest distance across 3.47 Å (Ge–Cl, the film's atom first); contacts within 1.17 times their covalent radii and 0.7 Å of both atoms' shortest: none", "structure": {"cell_A": [[-1.694, 8.805, 0.0], [-6.778, -5.87, 0.0], [0.0, 0.0, 64.0]], "symbols": "Cl Zr Cl Cl Zr Cl Cl Zr Cl Cl Zr Cl Cl Zr Cl Cl Zr Cl Cl Zr Cl Cl Zr Cl Cl Zr Cl Cl Zr Cl Cl Zr Cl Cl Zr Cl Cl Zr Cl Cl Zr Cl Cl Zr Cl Cl Zr Cl Cl Zr Cl Cl Zr Cl Cl Zr Cl Cl Zr Cl Cl Zr Cl Cl Zr Cl Cl Zr Cl Cl Zr Cl Cl Zr Cl Cl Zr Cl Cl Zr Cl Cl Zr Cl Ge Se Se Ge Ge Se Se Ge Ge Se Se Ge Ge Se Se Ge Ge Se Se Ge Ge Se Se Ge Ge Se Se Ge Ge Se Se Ge Ge Se Se Ge Ge Se Se Ge Ge Se Se Ge Ge Se Se Ge Ge Se Se Ge Ge Se Se Ge Ge Se Se Ge Ge Se Se Ge Ge Se Se Ge Ge Se Se Ge Ge Se Se Ge Ge Se Se Ge", "substrate_atoms": 84, "positions_from_the_learned_potential_A": [[-3.39, -1.96, 6.62], [-3.39, 0.0, 8.34], [-3.39, -1.96, 10.05], [-3.39, -0.0, 13.07], [-5.08, -0.98, 14.79], [-5.08, -2.93, 16.5], [-5.08, -0.98, 19.55], [-3.39, -1.96, 21.26], [-5.08, -0.98, 22.98], [-3.39, -1.97, 26.0], [-3.39, -0.01, 27.72], [-3.4, -1.97, 29.43], [-5.08, 0.98, 6.62], [-5.08, 2.93, 8.34], [-5.08, 0.98, 10.05], [-5.08, 2.93, 13.07], [-6.78, 1.96, 14.79], [-6.78, 0.0, 16.5], [-6.78, 1.96, 19.55], [-5.08, 0.98, 21.26], [-6.78, 1.96, 22.98], [-5.09, 0.97, 26.0], [-5.08, 2.93, 27.72], [-5.08, 0.97, 29.43], [-1.69, 0.98, 6.62], [-1.7, 2.93, 8.34], [-1.69, 0.98, 10.05], [-1.69, 2.93, 13.07], [-3.39, 1.96, 14.79], [-3.39, 0.0, 16.5], [-3.39, 1.96, 19.55], [-1.69, 0.98, 21.26], [-3.39, 1.96, 22.98], [-1.69, 0.97, 26.0], [-1.7, 2.93, 27.73], [-1.69, 0.97, 29.44], [-3.39, 3.91, 6.62], [-3.39, 5.87, 8.34], [-3.39, 3.91, 10.05], [-3.39, 5.87, 13.07], [-5.08, 4.89, 14.79], [-5.08, 2.93, 16.5], [-5.08, 4.89, 19.55], [-3.39, 3.91, 21.26], [-5.08, 4.89, 22.98], [-3.39, 3.9, 26.0], [-3.39, 5.86, 27.73], [-3.39, 3.9, 29.45], [-6.78, 3.91, 6.62], [-5.08, -2.93, 8.34], [-6.78, 3.91, 10.05], [-5.08, -2.93, 13.07], [-6.78, -3.91, 14.79], [-8.47, 2.93, 16.5], [-6.78, -3.91, 19.55], [-6.78, 3.91, 21.26], [-6.78, -3.91, 22.98], [-6.78, 3.9, 26.0], [-5.09, -2.94, 27.73], [-6.78, 3.9, 29.45], [-6.78, -1.96, 6.62], [-6.78, 0.0, 8.34], [-6.78, -1.96, 10.05], [-6.78, -0.0, 13.07], [-1.69, 4.89, 14.79], [-1.69, 2.93, 16.5], [-1.69, 4.89, 19.55], [-6.78, -1.96, 21.26], [-1.69, 4.89, 22.98], [-6.78, -1.96, 26.0], [-6.78, -0.01, 27.72], [-6.78, -1.97, 29.45], [-1.69, 6.85, 6.62], [-0.0, 0.0, 8.34], [-1.69, 6.85, 10.05], [-1.69, 8.8, 13.07], [-1.69, -0.98, 14.79], [-3.39, 5.87, 16.5], [-1.69, -0.98, 19.55], [-1.69, 6.85, 21.26], [-1.69, -0.98, 22.98], [-1.7, 6.84, 26.0], [-1.7, 8.8, 27.72], [-1.7, 6.84, 29.44], [-2.57, 2.09, 57.38], [-5.13, 2.44, 57.19], [-2.17, 2.43, 54.91], [-2.16, 5.01, 54.72], [-3.49, 1.31, 51.87], [-3.49, 3.88, 51.62], [-7.3, -1.99, 49.38], [-3.07, 4.24, 49.13], [-2.56, 2.09, 46.41], [-5.11, 2.46, 46.16], [-2.15, 2.46, 43.91], [-2.14, 5.03, 43.66], [-3.49, 1.31, 40.94], [-3.49, 3.88, 40.69], [-7.3, -1.99, 38.45], [-3.07, 4.24, 38.19], [-2.62, 2.15, 35.34], [-5.18, 2.49, 35.16], [-2.2, 2.49, 32.86], [-2.18, 5.08, 32.69], [-5.96, -0.85, 57.38], [-1.74, 5.37, 57.19], [-5.56, -0.5, 54.91], [-5.55, 2.08, 54.72], [-6.88, -1.62, 51.87], [-6.88, 0.94, 51.62], [-3.91, 0.94, 49.38], [-6.46, 1.31, 49.13], [-5.95, -0.85, 46.41], [-1.72, 5.39, 46.16], [-5.54, -0.47, 43.91], [-5.53, 2.09, 43.66], [-6.88, -1.62, 40.94], [-6.88, 0.94, 40.69], [-3.91, 0.94, 38.45], [-6.46, 1.31, 38.19], [-6.01, -0.79, 35.33], [-1.78, 5.43, 35.15], [-5.58, -0.43, 32.85], [-5.56, 2.16, 32.7], [-1.72, 7.96, 57.38], [-2.59, -0.5, 57.19], [-8.1, 2.43, 54.91], [-6.39, -3.79, 54.72], [-2.65, 7.18, 51.87], [-0.95, 0.94, 51.62], [-6.45, 3.88, 49.38], [-0.53, 1.31, 49.13], [-1.72, 7.96, 46.41], [-2.57, -0.48, 46.16], [-8.08, 2.46, 43.91], [-6.38, -3.78, 43.66], [-2.65, 7.18, 40.94], [-0.95, 0.94, 40.69], [-6.45, 3.88, 38.45], [-0.53, 1.31, 38.19], [-1.78, 8.01, 35.33], [-2.64, -0.44, 35.16], [-8.13, 2.5, 32.85], [-6.41, -3.72, 32.69], [-5.11, 5.02, 57.38], [-5.98, -3.43, 57.19], [-4.71, 5.37, 54.91], [-3.01, -0.86, 54.72], [-6.04, 4.25, 51.87], [-4.33, -1.99, 51.62], [-3.06, 6.81, 49.38], [-3.92, -1.62, 49.13], [-5.1, 5.02, 46.41], [-5.96, -3.41, 46.16], [-4.69, 5.4, 43.91], [-2.99, -0.84, 43.66], [-6.04, 4.25, 40.94], [-4.33, -1.99, 40.69], [-3.06, 6.81, 38.45], [-3.92, -1.62, 38.19], [-5.16, 5.08, 35.33], [-6.02, -3.37, 35.15], [-4.74, 5.43, 32.85], [-3.02, -0.78, 32.7]], "relaxed_positions_A": [[-3.39, -1.96, 6.62], [-3.39, 0.0, 8.34], [-3.39, -1.96, 10.05], [-3.39, 0.0, 13.07], [-5.08, -0.98, 14.79], [-5.08, -2.93, 16.5], [-5.08, -0.98, 19.55], [-3.39, -1.96, 21.26], [-5.08, -0.98, 22.98], [-3.39, -1.97, 26.02], [-3.39, -0.02, 27.73], [-3.4, -1.97, 29.44], [-5.08, 0.98, 6.62], [-5.08, 2.93, 8.34], [-5.08, 0.98, 10.05], [-5.08, 2.93, 13.07], [-6.78, 1.96, 14.79], [-6.78, 0.0, 16.5], [-6.78, 1.96, 19.55], [-5.08, 0.98, 21.26], [-6.78, 1.96, 22.98], [-5.09, 0.96, 26.02], [-5.09, 2.92, 27.73], [-5.08, 0.96, 29.44], [-1.69, 0.98, 6.62], [-1.7, 2.93, 8.34], [-1.69, 0.98, 10.05], [-1.69, 2.93, 13.07], [-3.39, 1.96, 14.79], [-3.39, 0.0, 16.5], [-3.39, 1.96, 19.55], [-1.69, 0.98, 21.26], [-3.39, 1.96, 22.98], [-1.7, 0.97, 26.02], [-1.7, 2.92, 27.74], [-1.69, 0.96, 29.45], [-3.39, 3.91, 6.62], [-3.39, 5.87, 8.34], [-3.39, 3.91, 10.05], [-3.39, 5.87, 13.07], [-5.08, 4.89, 14.79], [-5.08, 2.93, 16.5], [-5.08, 4.89, 19.55], [-3.39, 3.91, 21.26], [-5.08, 4.89, 22.98], [-3.39, 3.9, 26.02], [-3.39, 5.85, 27.73], [-3.4, 3.9, 29.45], [-6.78, 3.91, 6.62], [-5.08, -2.93, 8.34], [-6.78, 3.91, 10.05], [-5.08, -2.93, 13.07], [-6.78, -3.91, 14.79], [-8.47, 2.93, 16.5], [-6.78, -3.91, 19.55], [-6.78, 3.91, 21.26], [-6.78, -3.91, 22.98], [-6.78, 3.9, 26.02], [-5.09, -2.95, 27.73], [-6.78, 3.9, 29.45], [-6.78, -1.96, 6.62], [-6.78, 0.0, 8.34], [-6.78, -1.96, 10.05], [-6.78, 0.0, 13.07], [-1.69, 4.89, 14.79], [-1.69, 2.93, 16.5], [-1.69, 4.89, 19.55], [-6.78, -1.96, 21.26], [-1.69, 4.89, 22.98], [-6.78, -1.97, 26.02], [-6.78, -0.02, 27.73], [-6.79, -1.97, 29.45], [-1.69, 6.85, 6.62], [-0.0, 0.0, 8.34], [-1.69, 6.85, 10.05], [-1.69, 8.8, 13.07], [-1.69, -0.98, 14.79], [-3.39, 5.87, 16.5], [-1.69, -0.98, 19.55], [-1.69, 6.85, 21.26], [-1.69, -0.98, 22.98], [-1.7, 6.83, 26.02], [-1.7, 8.79, 27.73], [-1.7, 6.83, 29.44], [-2.65, 2.13, 57.3], [-5.21, 2.48, 57.12], [-2.26, 2.48, 54.83], [-2.24, 5.06, 54.64], [-3.58, 1.35, 51.8], [-3.57, 3.92, 51.54], [-7.38, -1.95, 49.3], [-3.16, 4.29, 49.05], [-2.65, 2.13, 46.33], [-5.2, 2.5, 46.08], [-2.24, 2.5, 43.83], [-2.23, 5.07, 43.58], [-3.58, 1.35, 40.86], [-3.57, 3.92, 40.61], [-7.38, -1.95, 38.37], [-3.16, 4.29, 38.12], [-2.61, 2.14, 35.33], [-5.17, 2.5, 35.15], [-2.2, 2.5, 32.84], [-2.18, 5.08, 32.67], [-6.04, -0.8, 57.3], [-1.83, 5.42, 57.12], [-5.65, -0.46, 54.83], [-5.63, 2.12, 54.64], [-6.97, -1.58, 51.8], [-6.96, 0.99, 51.54], [-4.0, 0.99, 49.3], [-6.55, 1.35, 49.05], [-6.04, -0.8, 46.33], [-1.81, 5.44, 46.08], [-5.62, -0.43, 43.83], [-5.62, 2.14, 43.58], [-6.97, -1.58, 40.86], [-6.96, 0.99, 40.61], [-4.0, 0.99, 38.37], [-6.55, 1.35, 38.12], [-5.99, -0.79, 35.32], [-1.77, 5.44, 35.13], [-5.58, -0.42, 32.84], [-5.56, 2.16, 32.68], [-1.81, 8.0, 57.3], [-2.67, -0.45, 57.12], [-8.19, 2.48, 54.83], [-6.48, -3.75, 54.64], [-2.73, 7.22, 51.8], [-1.03, 0.99, 51.54], [-6.54, 3.92, 49.3], [-0.62, 1.35, 49.05], [-1.8, 8.0, 46.33], [-2.66, -0.43, 46.08], [-8.17, 2.5, 43.83], [-6.46, -3.73, 43.58], [-2.73, 7.22, 40.86], [-1.03, 0.99, 40.61], [-6.54, 3.92, 38.37], [-0.62, 1.35, 38.12], [-1.76, 8.01, 35.33], [-2.63, -0.43, 35.14], [-8.13, 2.51, 32.84], [-6.42, -3.72, 32.67], [-5.2, 5.07, 57.3], [-6.06, -3.39, 57.12], [-4.8, 5.41, 54.83], [-3.09, -0.81, 54.64], [-6.12, 4.29, 51.8], [-4.42, -1.95, 51.54], [-3.15, 6.86, 49.3], [-4.01, -1.58, 49.05], [-5.19, 5.07, 46.33], [-6.04, -3.37, 46.08], [-4.78, 5.44, 43.83], [-3.07, -0.8, 43.58], [-6.12, 4.29, 40.86], [-4.42, -1.95, 40.61], [-3.15, 6.86, 38.37], [-4.01, -1.58, 38.12], [-5.15, 5.08, 35.33], [-6.01, -3.37, 35.14], [-4.74, 5.44, 32.84], [-3.02, -0.78, 32.68]], "largest_force_eV_per_A": 0.021}, "notes_on_the_results": {"warnings": ["The calculated cell of GeSe differs in shape from its measured one by over 5%, so the fit and the strains may not be the real crystal's."]}, "run_times": ["structure search with the learned potential PET-MAD and D3 (164 atoms): 239 s on 16 vCPUs (AMD EPYC).", "r²SCAN+rVV10 potentials and edges of a bulk crystal in our DFT code, 2 runs (3 to 8 atoms): 5 to 7 s each on 16 vCPUs (AMD EPYC).", "HSE06 band edges of a bulk crystal in our DFT code, 2 runs (3 to 8 atoms): 10 to 15 s each on 16 vCPUs (AMD EPYC, Intel Xeon).", "r²SCAN+rVV10 relaxation of a slab in our DFT code, 3 runs (80 to 164 atoms): 29 to 266 s each on 16 vCPUs (AMD EPYC).", "r²SCAN+rVV10 single point of a slab in our DFT code (164 atoms): 161 s on 60 vCPUs (AMD EPYC).", "r²SCAN+rVV10 single point of a slab in our DFT code, 2 runs (80 to 84 atoms): 114 to 159 s each on 16 vCPUs (AMD EPYC)."]}